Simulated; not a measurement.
{"formula": "Ni2Al", "space_group": "C2/m", "property": "plasma frequency and Fermi velocity", "method": {"name": "r²SCAN", "program": "The DFT code and BoltzTraP2 26.3.1", "known_error": "In our tests on 28 metals, its plasma frequencies missed the measured ones by 13% in the median and were mostly too high, most of all in the magnets Fe and FeSn, at 1.7 and 2.6 times the measured."}, "notes": ["BoltzTraP2 interpolated the bands from 853 irreducible k-points. The sums over the Fermi surface are at 300 K, without spin–orbit coupling. The plasma frequency is Drude's, unscreened. All electrons are taken to have one mean free path λ, which isn't calculated. Correlations that make electrons heavier are left out."], "values": {"plasma_frequency_eV": 4.71, "rms_fermi_velocity_1e5_m_per_s": 4.72, "resistivity_times_mean_free_path_1e-16_ohm_m2": 11.0, "lowest_plasma_frequency_eV": 3.05, "highest_plasma_frequency_eV": 6.17, "resistivity_times_mean_free_path_along_best_axis_1e-16_ohm_m2": 6.78, "resistivity_times_mean_free_path_along_worst_axis_1e-16_ohm_m2": 22.5}, "structure": {"cell": {"a": 7.562, "b": 3.681, "c": 4.958, "beta": 102.44}, "sites": [["Ni", "2a", 0, 0, 0], ["Ni", "2c", 0, 0, 0.5], ["Ni", "4i", 0.3278, 0, 0.1779], ["Al", "4i", 0.344, 0, 0.6902]], "relaxed_in": "r²SCAN", "starting_structure": "a calculated one from the Alexandria database"}, "ground_state": {"method": "r²SCAN", "program": "dft", "energy_above_hull_meV_per_atom": 15, "magnetic_order": "none"}, "notes_on_the_results": {"notes": ["The plasma frequency is 6.17 eV at 16° from a, 4.38 along b and 3.05 at 16° from the normal to the ab plane, with a root mean square of 4.71. On their own k-mesh, these sums have 0.43 states per eV and atom at the Fermi level.", "The resistivity times λ is 6.78 × 10⁻¹⁶ Ω m² at 14° from a, 12.4 along b and 22.5 at 14° from the normal to the ab plane, with a harmonic mean of 11.0.", "The remaining notes are on the crystal's structure and ground state.", "Another structure of this formula, one built by analogy with a form of Pt₂Al, in space group Pmma, lies 15 meV per atom below the crystal."]}, "run_times": {"this_property": ["r²SCAN single point with band energies, 2 runs (6 atoms, 648 k-points): 15 s (bands at 320 k-points) and 19 s (bands at 326 k-points) on 4 vCPUs (AMD EPYC).", "r²SCAN single point with band energies (6 atoms, 648 k-points, bands at 853 k-points): 10 s on 16 vCPUs (AMD EPYC).", "BoltzTraP2, band interpolation and Boltzmann transport, 2 runs (6 atoms, 5 bands): 8 s (326 irreducible k-points) and 11 s (853 irreducible k-points) on 4 vCPUs (AMD EPYC).", "Together these used 6.2 vCPU-minutes."]}}